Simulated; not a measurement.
{"formula": "LaCuSnSeS2", "space_group": "Cmcm", "property": "orbital make-up of the electronic states", "method": {"name": "r²SCAN, with Löwdin's projections of the states", "program": "our DFT code", "known_error": "In our tests on 61 crystals, our DFT code and VASP agreed within 0.05 eV on a centre and 1 point on a share nine times in ten, but another choice of orbitals often changes a share by 10 to 60% of itself, and typically moves a centre by 0.1 eV, or by 0.3 for an early metal's d and 0.7 for a metal's p."}, "notes": ["Our DFT code projects the states on free atoms' orbitals, made orthogonal by Löwdin's method, and our own script averages over energy, so counts and shares are approximate.", "A shell's centre is the mean energy of the middle 80% of its filled states, over all its element's atoms, and its marks are the means around their 10% and 90% points. Its count includes its share of the bonds, so a formally empty shell has one too.", "Energies are from the valence-band top, and states are counted down to −12 eV, or −17 for La 5d, Sn 5s, Sn 5p, Se 4p and S 3p. A shell may have gaps between its marks, so its centre is a mean and needn't be a level. Weight in a distant band can pull a mark far out, and the centre too.", "The shares of the highest filled and the lowest empty state are means over any states that are degenerate with them. Those within 0.3 eV can differ, since a flatter band nearby can outweigh that state.", "The rest of the states lies in shells that aren't named, such as most elements' outer s, or in no orbital, as between the atoms. Most metals' empty p shells aren't projected on, so their neighbours' counts and shares take in part of that weight.", "The d shell of La is wide enough to take in part of the neighbours' states, so its weight in the filled states can be too high.", "The f shell of La is empty in the free atom, so its count is mixed in from other states, and its weight in the filled states depends much on the projection.", "r²SCAN puts the empty f levels of La too low, so their share of the lowest empty states can be too high.", "These states are calculated without spin–orbit coupling, which would split Se 4p and Sn 5p.", "The remaining notes are on the crystal's structure and ground state.", "r²SCAN puts Cu's and Ag's filled d levels too high, so such a compound's gap is typically 0.6 to 1.1 eV too narrow, and can close."], "structure": {"cell": {"a": 4.042, "b": 12.997, "c": 11.193}, "sites": [["La", "4a", 0, 0, 0], ["Cu", "4c", 0, 0.4706, 0.25], ["Sn", "4c", 0, 0.7718, 0.25], ["Se", "4c", 0, 0.087, 0.25], ["S", "8f", 0, 0.3616, 0.0871]], "relaxed_in": "r²SCAN", "starting_structure": "a calculated one from the Open Quantum Materials Database"}, "values": {"filled_shells": {"La 5d": {"electrons_per_atom": 1.8, "centre_eV": null, "lower_mark_eV": null, "upper_mark_eV": -0.9}, "La 4f": {"electrons_per_atom": 0.2, "centre_eV": -1.58, "lower_mark_eV": -3.7, "upper_mark_eV": -0.4}, "Cu 3d": {"electrons_per_atom": 9.7, "centre_eV": -1.98, "lower_mark_eV": -3.4, "upper_mark_eV": -0.7}, "Sn 5s": {"electrons_per_atom": 1.9, "centre_eV": -5.71, "lower_mark_eV": -7.9, "upper_mark_eV": -1.1}, "Sn 5p": {"electrons_per_atom": 1.5, "centre_eV": null, "lower_mark_eV": null, "upper_mark_eV": -1.6}, "Se 4p": {"electrons_per_atom": 4.7, "centre_eV": -2.62, "lower_mark_eV": -4.8, "upper_mark_eV": -0.6}, "S 3p": {"electrons_per_atom": 4.7, "centre_eV": -2.84, "lower_mark_eV": -4.9, "upper_mark_eV": -0.8}}, "shares_within_0.3_eV_of_the_valence_band_top_percent": {"Cu 3d": 30, "Se 4p": 30, "S 3p": 22, "Sn 5s": 8, "La 4f": 3, "La 5d": 3, "Sn 5p": 2, "the rest": 3}, "shares_within_0.3_eV_of_the_conduction_band_bottom_percent": {"Sn 5p": 37, "La 5d": 29, "S 3p": 11, "La 4f": 6, "Cu 3d": 3, "Se 4p": 2, "the rest": 11}, "shares_of_the_highest_filled_state_percent": {"Cu 3d": 32, "Se 4p": 29, "S 3p": 23, "Sn 5s": 10, "La 4f": 2, "Sn 5p": 1, "the rest": 3}, "shares_of_the_lowest_empty_state_percent": {"La 5d": 46, "Sn 5p": 19, "S 3p": 12, "Cu 3d": 5, "Se 4p": 2, "La 4f": 1, "the rest": 16}}, "ground_state": {"method": "r²SCAN", "program": "our DFT code", "energy_above_hull_meV_per_atom": 127, "magnetic_order": "none"}, "notes_on_the_results": {"notes": ["Part of La 5d lies far down, among the s bands, which pull its lower mark down to −12.2 eV, and can pull its centre too, which comes out at −3.80 eV, so neither is given as a value.", "Part of Sn 5p lies far down, among the s bands, which pull its lower mark down to −12.1 eV, and can pull its centre too, which comes out at −4.33 eV, so neither is given as a value."]}, "run_times": {"this_property": ["Our DFT code, r²SCAN single point with density of states (12 atoms, 147 k-points, 980-point k-mesh for the density of states): 39 s on 16 vCPUs (AMD EPYC)."]}}